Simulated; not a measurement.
{"formula": "Ti6Rh2Al", "space_group": "C2/m", "property": "orbital make-up of the electronic states", "method": {"name": "r²SCAN, with Löwdin's projections of the states", "program": "our DFT code", "known_error": "In our tests on 61 crystals, our DFT code and VASP agreed within 0.05 eV on a centre and 1 point on a share nine times in ten, but another choice of orbitals often changes a share by 10 to 60% of itself, and typically moves a centre by 0.1 eV, or by 0.3 for an early metal's d and 0.7 for a metal's p."}, "notes": ["Our DFT code projects the states on free atoms' orbitals, made orthogonal by Löwdin's method, and our own script averages over energy, so counts and shares are approximate.", "A shell's centre is the mean energy of the middle 80% of its filled states, over all its element's atoms, and its marks are the means around their 10% and 90% points. Its count includes its share of the bonds, so a formally empty shell has one too.", "Energies are from the Fermi level, and states are counted down to −12 eV, or −17 for Ti 3d and Al 3p. A shell may have gaps between its marks, so its centre is a mean and needn't be a level. Weight in a distant band can pull a mark far out, and the centre too.", "Densities of states are of both spins, and are converged to about 5%, except beside narrow peaks and in dips. Those at the Fermi level are averaged over about 0.1 eV, so beside a steep edge they take in its tail.", "The rest of the states lies in shells that aren't named, such as most elements' outer s, or in no orbital, as between the atoms. Most metals' empty p shells aren't projected on, so their neighbours' counts and shares take in part of that weight.", "The remaining notes are on the crystal's structure and ground state.", "r²SCAN can give a metal moments that are too large, or that the real one lacks, and can choose the wrong order."], "caution": "The crystal's structure or ground state is in some doubt; see the notes after the results.", "structure": {"cell": {"a": 9.961, "b": 3.161, "c": 9.493, "beta": 109.07}, "sites": [["Ti", "4i", 0.0108, 0, 0.3213], ["Ti", "4i", 0.3213, 0, 0.1123], ["Ti", "4i", 0.3306, 0, 0.4346], ["Rh", "4i", 0.3328, 0, 0.779], ["Al", "2a", 0, 0, 0]], "relaxed_in": "r²SCAN", "starting_structure": "a calculated one from the Alexandria database"}, "values": {"filled_shells": {"Ti 3d": {"electrons_per_atom": 2.9, "centre_eV": -1.42, "lower_mark_eV": -3.7, "upper_mark_eV": -0.2}, "Rh 4d": {"electrons_per_atom": 8.3, "centre_eV": -3.28, "lower_mark_eV": -4.3, "upper_mark_eV": -1.7}, "Al 3p": {"electrons_per_atom": 2.5, "centre_eV": -2.96, "lower_mark_eV": -5.5, "upper_mark_eV": -0.5}}, "states_at_the_fermi_level_per_eV_per_atom": 0.96, "mean_states_per_eV_per_atom_in_ranges_from_the_fermi_level": {"−1.5 to 0 eV": 1.07, "−0.3 to 0 eV": 1.19, "0 to 0.3 eV": 0.81, "0 to 1.5 eV": 0.95}, "shares_at_the_fermi_level_percent": {"Ti 3d": 74, "Rh 4d": 9, "Al 3p": 4, "the rest": 13}, "states_at_the_fermi_level_per_eV_per_atom_of_its_element": {"Ti 3d": 1.06, "Rh 4d": 0.4, "Al 3p": 0.31}}, "ground_state": {"method": "r²SCAN", "program": "our DFT code", "energy_above_hull_meV_per_atom": 86, "magnetic_order": "ferromagnetic", "kind_of_order_is_decided_in_this_method": false}, "notes_on_the_results": {"notes": ["Within 1.5 eV of the Fermi level the density of states, per eV and atom and averaged over about 0.1 eV, is highest (1.33) at −0.30 eV. Within 1.5 eV of the Fermi level it is lowest (0.76) at +0.30 eV.", "The remaining notes are on the crystal's structure and ground state.", "The magnetic order is undecided, since the lowest states are too close to rank with confidence."]}, "run_times": {"this_property": ["Our DFT code, r²SCAN single point with density of states (9 atoms, 12×12×12 k-mesh, 22×22×22 k-mesh for the density of states, spin-polarised): 6.3 min on 16 vCPUs (Intel Xeon)."]}}